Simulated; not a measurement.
{"formula": "CdGeN2", "space_group": "I-42d", "property": "point defect", "of": {"defect": "N on Ge's site"}, "method": {"name": "r²SCAN supercell at one k-point, searched from several starting structures in PBEsol, corrected for its size, and set against HSE06's band edges", "program": "VASP 6.6.1, with our DFT code for the band edges and the permittivity, and pydefect 0.10.1 for the correction"}, "notes": ["Charges from +1 to −1 were calculated, in a supercell of 64 atoms whose images lie 9.8 Å apart. There, at one mean-value k-point, away from Γ, VASP relaxed eleven defect structures with PBEsol, and then, with r²SCAN, the best at each charge that the defect held. A relaxation stops, often at its first step in the second functional, once it is predicted to gain under 4 meV more in the first or 8 meV in the second, and that gain is counted. One that runs out of steps may have up to 50 meV left. The size correction (after Kumagai and Oba) uses a static permittivity of 11.3 to 12.5 by axis.", "Only the nearest neighbours are listed, so longer bonds may be left out.", "The remaining notes are on the crystal's structure and ground state.", "The gap in r²SCAN is typically 20 to 30% too narrow, by our tests."], "caution": "Some of these results are doubtful; see the notes after them.", "values": {"host_band_gap_eV": 2.02, "stable_charges": null, "transition_levels": [{"charges": "+1/0", "above_valence_band_eV": 1.73, "below_conduction_band_eV": 0.29}], "formation_energy_with_fermi_level_at_valence_band_top_eV": {"+1": 5.18, "0": 6.91, "-1": 9.62}, "formation_energy_with_fermi_level_in_mid_gap_eV": null, "growth_for_these_energies": {"chemical_potentials_from_elements_at_0_K_eV": {"N": 0.0, "Ge": -0.38}, "in_equilibrium_with": ["elemental Cd", "solid Ge₃N₄ from the Materials Project"]}, "unpaired_electrons": {"+1": 0, "0": 1}, "capture_of_a_carrier": {"charge_before": 0, "captures": "hole", "zero_phonon_line_eV": 1.73, "relaxation_energy_eV": 0.29, "mean_phonon_energy_meV": 80, "huang_rhys_factor": null, "classical_barrier_to_nonradiative_capture_eV": 1.79, "emission_peak_if_radiative_eV": 1.44, "emission_width_at_300_K_eV": 0.37}}, "structure": {"cell": {"a": 4.92, "c": 8.624}, "sites": [["Cd", "4a", 0, 0, 0], ["Ge", "4b", 0, 0, 0.5], ["N", "8d", 0.3186, 0.25, 0.125]], "relaxed_in": "r²SCAN", "starting_structure": "a calculated one from the Materials Project"}, "ground_state": {"method": "r²SCAN", "program": "our DFT code", "energy_above_hull_meV_per_atom": 10, "magnetic_order": "none"}, "notes_on_the_results": {"notes": ["Aligned by the mean electrostatic potential, HSE06's valence-band top lies 0.55 eV below r²SCAN's, and its conduction-band bottom 0.21 eV above r²SCAN's, whose gap is 1.27 eV with the supercell's settings. Unless it is said below, a deep level stays put while those edges move, so its depth changes by that edge's shift.", "At a charge of +1, it has 4 N at 1.51 to 1.54 Å, where Ge had 4 N at 1.86 Å. At a charge of 0, with one unpaired electron and 49% of the atoms' spin on one N, it has 3 N at 1.43 Å, where Ge had 4 N at 1.86 Å (of which 1 N is now 2.42 Å away), and lies 0.4 Å off the site.", "At a charge of −1 it or the atoms near it can rearrange, but the best such structure that was found misses being stable by 0.69 eV where it comes nearest: it has 3 N at 1.44 to 1.48 Å, where Ge had 4 N at 1.86 Å (of which 1 N is now 2.44 Å away), and lies 0.3 Å off the site.", "By these energies the crystal can't form from N₂ at 1000 K and 1 bar (−1.03 eV for N), so the growth that needs the least of that gas is taken, whether or not it is the best.", "At a charge of 0 the defect can capture a hole from the valence-band top, which frees 1.73 eV. The atoms then move, by 4.9 amu^½ Å in mass-weighted distance, and give 0.29 eV to phonons, so the emission peaks at 1.44 eV. Of that relaxation, 0.12 eV is the correction for the cell's size, mostly for the ions' polarisation beyond it. The motion and its forces are only those within the cell. By the forces that set off that motion, the phonons' mean energy is 80 meV, and so the Huang–Rhys factor is 3.6. That makes the band 0.36 eV wide at half its height in the cold, and 0.37 eV at 300 K. The two states' parabolas cross 1.8 eV up, which is the classical barrier to capture without light. Any error in HSE06's gap passes into these energies. Stiff modes rule the phonons' mean energy, and far softer ones the atoms' motion, so that Huang–Rhys factor can't be trusted. In our tests in GaN, this method's emission peaks were 0.15 to 0.9 eV too low.", "A separate search, for the crystal's doping limits, found this defect lower, with a formation energy at the valence-band top of 3.81 eV at a charge of +2. So which charges are stable isn't settled, nor is any level or energy that this undercuts.", "These numbers aren't settled, and are only for information. The charges that came out stable are +1 and 0. In mid-gap the formation energy came out at 6.19 eV.", "The remaining notes are on the crystal's structure and ground state.", "The crystal lies 10 meV per atom above another structure of this formula, one from the Materials Project in space group Pna2_1."], "on_the_method": {"known_error": "This sort of defect wasn't checked systematically, but donors' levels deeper than 0.1 eV were 0.4 eV from measured ones on average, and anion vacancies' 0.6 eV; formation energies were 0.5 eV off for Schottky and Frenkel pairs, nearly all in halides, and a like calculation of neutral oxygen vacancies was 0.8 eV off."}}, "run_times": {"this_property": ["Our DFT code, r²SCAN single point (8 atoms, 5×5×5 k-mesh): 8 s on 4 vCPUs (AMD EPYC).", "Our DFT code, HSE06 single point with band energies (8 atoms, 128 k-points, bands at 1 k-point): 18 s on 16 vCPUs (AMD EPYC).", "Our DFT code, r²SCAN single point with band energies (8 atoms, 6×6×6 k-mesh, bands at 4 k-points): 10 s on 4 vCPUs (AMD EPYC).", "Our DFT code, r²SCAN DFPT Γ-point phonons, permittivity and Born charges with their ground state (8 atoms, 200 k-points, 600-point k-mesh for the density and further k-points of its own for the field's response): 42 s on 16 vCPUs (AMD EPYC).", "pydefect, finite-size charge corrections, 12 runs: 2 to 3 s each on 4 vCPUs (AMD EPYC), summing to 27 s.", "Its runs, timed or not, include those on the perfect crystal, and any on an element, but not those behind its hull of competing phases."]}}